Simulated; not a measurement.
{"formula": "Li2PdF4", "space_group": "P2_1/c", "property": "relaxed structure and formation energy", "method": {"name": "r²SCAN", "program": "dft", "known_error": "On oxides and halides in our tests, it missed measured formation enthalpies by 0.07 eV per atom and volumes by 1% on average. Its competing phases and elements may have used any of our builds. Put on one zero, their energies agreed within 0.13 meV per atom in nine of ten, but about one magnetic run in fifty ended in another state."}, "notes": ["A learned potential took the relaxation's first steps, and DFT finished it. No distortion of lower symmetry was looked for, except any that an order of spins or orbitals brings, so the crystal may be unstable against one.", "The hull is built from a list of measured and predicted phases of these elements, in the same method. Most of those were relaxed by a learned potential and then loosely by DFT, which in a few left the potential's cell as it was.", "In our tests the cohesive energies of 22 transition metals missed by 0.4 eV per atom on average, and a compound carries its elements' errors in proportion.", "A label such as F1 counts that element's sites, in the structure's order.", "The formation energy is relative to bcc Li, fcc Pd (ferromagnetic in r²SCAN, unlike the real metal; the moments lower that metal by about 10 meV per Pd atom) and F₂ molecules."], "caution": "Some of these results are doubtful; see the notes after them.", "structure": {"cell": {"a": 3.044, "b": 5.221, "c": 9.439, "beta": 94.66}, "sites": [["Li", "4e", 0.242, 0.0223, 0.3509], ["Pd", "2a", 0, 0, 0], ["F", "4e", 0.1932, 0.687, 0.6779], ["F", "4e", 0.2441, 0.1691, 0.5715]], "relaxed_in": "r²SCAN", "before_relaxation": {"source": "a calculated one from the Open Quantum Materials Database", "space_group": "P2_1/c", "cell": {"a": 2.962, "b": 5.18, "c": 9.075, "beta": 92.71}, "sites": [["Li", "4e", 0.2608, 0.0372, 0.3498], ["Pd", "2a", 0, 0, 0], ["F", "4e", 0.223, 0.6944, 0.6804], ["F", "4e", 0.2422, 0.1657, 0.5726]]}}, "values": {"formation_energy_eV_per_atom": -2.389, "energy_above_hull_meV_per_atom": 28, "cohesive_energy_eV_per_atom": 3.93, "band_gap_eV": 1.08, "gap_is_direct": false, "least_direct_gap_eV": 1.11, "density_g_per_cm3": 4.36, "volume_Å3_per_atom": 10.68, "magnetic_order": "none", "dimensions_of_bonding": 3, "is_polar": false, "nearest_neighbours_Å": {"Li–F": 1.95, "Pd–F": 1.98}, "neighbours": {"Li": "6 F at 1.95 to 2.33 Å [LiF₆ octahedron, uneven bonds, angles 77 to 108°]", "Pd": "4 F (2 at 1.98 and 2 at 1.99 Å), 2 Li at 2.99 Å and 2 Pd at 3.04 Å [PdF₄ square, angles 86 to 94°]", "F1": "3 Li (1 at 1.96, 1 at 2.02 and 1 at 2.33 Å) and 1 Pd at 1.99 Å", "F2": "3 Li (1 at 1.95, 1 at 1.97 and 1 at 2.22 Å) and 1 Pd at 1.98 Å"}, "shortest_distances_of_other_pairs_Å": {"Li–Li": 3.04}, "lowest_mixture_of_other_formulas": [{"formula": "LiF", "space_group": "Fm-3m", "share_of_atoms": 0.571, "formation_energy_eV_per_atom": -3.171, "structure_is_from": "the Materials Project"}, {"formula": "PdF2", "space_group": "Pa-3", "share_of_atoms": 0.429, "formation_energy_eV_per_atom": -1.412, "structure_is_from": "the Materials Project"}], "energy_above_that_mixture_meV_per_atom": 28}, "notes_on_the_results": {"notes": ["Through its 6 F, Li shares edges with 4 Li and 1 Pd, and corners with 4 Li (Li–F–Li 117 to 122°) and 4 Pd. Through its 4 F, Pd shares edges with 2 Li, and corners with 8 Li.", "The PdF₂ in the mixture lies 2 meV per atom below its usual form, which is in space group P4_2/mnm (COD 2310524).", "Learned potentials relaxed some other structures of this formula and put them higher, and DFT didn't calculate them. The nearest are in space groups C2/m and Imma, and are estimated to lie about 70 and 90 meV per atom higher.", "The relaxed crystal is itself among the listed phases, one built by analogy with a form of Na₂PdF₄.", "No moments survive from a start with parallel spins.", "The band gap is indirect, from the zone-boundary point k = (0.5, 0, 0) to a point near k = (0.5, 0.45, 0). The least direct gap lies at a point near k = (0.5, 0.4, 0). Here k is in the reciprocal axes of the conventional cell.", "In our tests on compounds of Rh, Ir, Pd, Pt or Au with oxygen or a halogen, so narrow a gap in r²SCAN was typically 45 to 65% narrower than HSE06's, which may itself be too wide."]}, "run_times": {"relaxation_and_ground_state": ["The learned potential PET-MAD, first guess at the structure, which DFT may not use (14 atoms): 10 s on 4 vCPUs (AMD EPYC).", "r²SCAN single point, 2 runs (14 atoms): 16 s (72 k-points, spin-polarised) and 25 s (240 k-points) on 4 vCPUs (Intel Xeon).", "r²SCAN relaxation (14 atoms, 72 k-points, 6 steps): 6 s on 16 vCPUs (Intel Xeon).", "r²SCAN single point with band energies (14 atoms, 72 k-points, bands at 147 k-points): 12 s on 16 vCPUs (Intel Xeon).", "r²SCAN single point with band energies (14 atoms, 72 k-points, bands at 65 k-points): 18 s on 4 vCPUs (Intel Xeon).", "Together these used 9.4 vCPU-minutes."]}}